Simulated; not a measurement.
{"formula": "SrHfO3", "space_group": "P4/mbm", "property": "band gap's change with temperature", "method": {"name": "the non-adiabatic theory of Allen, Heine and Cardona, with r²SCAN's electrons and harmonic phonons from displaced atoms in a supercell", "program": "VASP 6.6.1, with our DFT code for the Born charges and the electronic permittivity; phonopy 4.13.0 to test the phonons; and our own scripts for the force constants", "known_error": "In our tests on tetrahedral group IV, III–V and II–VI semiconductors, 12 slopes near 300 K were typically 12% off measurement, mostly too gentle, and 15 zero-point shifts 40% off (most against the values in Miglio et al., arXiv:2011.12765), mostly too large in size, but other crystals may err far more: in LiH the method missed nearly all of the gap's measured fall from 0 to 300 K."}, "notes": ["The values leave out spin–orbit coupling.", "The remaining notes are on the crystal's structure and ground state.", "The gap in r²SCAN is typically 20 to 30% too narrow, by our tests."], "caution": "The crystal's structure or ground state is in some doubt; see the notes after the results.", "values": {"slope_at_300_K_meV_per_K": null, "zero_point_shift_meV": null, "shift_at_300_K_meV": null}, "structure": {"cell": {"a": 5.748, "c": 4.152}, "sites": [["Sr", "2c", 0, 0.5, 0.5], ["Hf", "2a", 0, 0, 0], ["O", "2b", 0, 0, 0.5], ["O", "4g", 0.1983, 0.6983, 0]], "relaxed_in": "r²SCAN", "starting_structure": "a calculated one from the Materials Project"}, "ground_state": {"method": "r²SCAN", "program": "our DFT code", "energy_above_hull_meV_per_atom": 13, "band_gap_eV": 4.31, "band_gap_with_spin_orbit_eV": 4.22, "magnetic_order": "none"}, "notes_on_the_results": {"notes": ["No shift is given. In r²SCAN it has an imaginary phonon, of 13i meV, away from Γ, so there are no harmonic vibrations to average over. That phonon's wave vector is (0, 0, 0.5), in the reciprocal axes of the cell that is given. Anharmonicity, which is left out, may still hold a warm crystal in this structure.", "The remaining notes are on the crystal's structure and ground state.", "The crystal lies 13 meV per atom above another structure of this formula, one from the Materials Project in space group Pnma."]}, "run_times": {"this_property": ["Our DFT code, r²SCAN single point (10 atoms, 72 k-points): 8 s on 4 vCPUs (Intel Xeon).", "Our DFT code, r²SCAN DFPT permittivity and Born charges with their ground state (10 atoms, 72 k-points, further k-points of its own for the field's response): 22 s on 4 vCPUs (AMD EPYC).", "The learned potential PET-OMAD, relaxation, and quasi-harmonic phonons in supercells (10-atom unit cell): 1.8 min on 4 vCPUs (Intel Xeon).", "The learned potential PET-MAD, relaxation, and quasi-harmonic phonons in supercells (10-atom unit cell): 2.9 min on 4 vCPUs (Intel Xeon)."]}}